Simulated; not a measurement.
{"formula": "C7H12ClNO3S", "space_group": "P-1", "property": "spin–orbit splittings at the band edges", "method": {"name": "r²SCAN with spin–orbit coupling", "program": "dft", "known_error": "In our tests on 11 semiconductors with no atom heavier than tellurium, r²SCAN's split-off energies were typically 5% under the measured ones (in Carrier and Wei, arXiv:cond-mat/0403409), while its gaps are usually too narrow, and its spin splittings have had only one test against measurement (Sakano et al., arXiv:1205.3005)."}, "notes": ["The bands, and so the gap, were made self-consistent with spin–orbit coupling, with no atom moved.", "The crystal has an inversion, which with time reversal keeps every level twofold, so no band's spins are split.", "Coordinates of k are in the reciprocal axes of the conventional cell.", "The remaining notes are on the crystal's structure and ground state.", "In a crystal of molecules, the gap in r²SCAN+rVV10 was typically 35 to 45% narrower than by G₀W₀ in our tests."], "structure": {"cell": {"a": 6.934, "b": 7.362, "c": 10.868, "alpha": 106.81, "beta": 97.16, "gamma": 109.05}, "sites": [["C", "2i", 0.1794, 0.3658, 0.3821], ["C", "2i", 0.1781, 0.4054, 0.1542], ["C", "2i", 0.2184, 0.3907, 0.6215], ["C", "2i", 0.2229, 0.4874, 0.3016], ["C", "2i", 0.2393, 0.4755, 0.5163], ["C", "2i", 0.2763, 0.4635, 0.8515], ["C", "2i", 0.3138, 0.6921, 0.3794], ["H", "2i", 0.0524, 0.0853, 0.4004], ["H", "2i", 0.0114, 0.3128, 0.1096], ["H", "2i", 0.0671, 0.9057, 0.7443], ["H", "2i", 0.1133, 0.3747, 0.8466], ["H", "2i", 0.1682, 0.0787, 0.2716], ["H", "2i", 0.2222, 0.5317, 0.1169], ["H", "2i", 0.2638, 0.3068, 0.1207], ["H", "2i", 0.2556, 0.9857, 0.9496], ["H", "2i", 0.3413, 0.6024, 0.9389], ["H", "2i", 0.3671, 0.3672, 0.8496], ["H", "2i", 0.3607, 0.8187, 0.3434], ["H", "2i", 0.4053, 1.0185, 0.8564], ["O", "2i", 0.1463, 0.206, 0.6009], ["O", "2i", 0.2655, 1.0133, 0.8674], ["O", "2i", 0.2873, 0.5353, 0.7411], ["N", "2i", 0.0786, 0.1459, 0.3271], ["S", "2i", 0.3477, 0.7347, 0.5449], ["Cl", "2i", 0.2758, 0.9222, 0.1322]], "relaxed_in": "r²SCAN+rVV10", "starting_structure": "a measured one from the Crystallography Open Database"}, "values": {"r²SCAN_gap_without_the_coupling_eV": 3.43, "r²SCAN_gap_with_the_coupling_eV": 3.43, "valence_top_at": "Γ", "conduction_bottom_at": "near k = (−0.54, 0.38, 0.46)", "valence_spin_splitting_meV": 0, "valence_spin_splitting_coefficient_α_eV_Å": 0, "conduction_spin_splitting_meV": 0, "conduction_spin_splitting_coefficient_α_eV_Å": 0}, "ground_state": {"method": "r²SCAN+rVV10", "program": "dft", "energy_above_hull_meV_per_atom": 161, "magnetic_order": "none"}, "notes_on_the_results": {"notes": ["Without the coupling, neither edge is a threefold level that lies clear of the other bands, so no split-off energy is given.", "The remaining notes are on the crystal's structure and ground state.", "Its volume ends 7% smaller than in the measured structure from which it began. The calculation leaves out thermal and zero-point expansion."]}, "run_times": {"this_property": ["r²SCAN single point, 2 runs (50 atoms): 10 s (24 k-points) and 17 s (90 k-points) on 16 vCPUs.", "r²SCAN single point with band energies, 2 runs (50 atoms, 24 k-points): 15 s (bands at 62 k-points) and 21 s (bands at 91 k-points) on 16 vCPUs (AMD EPYC).", "r²SCAN+SOC single point with band energies (50 atoms, 24 k-points, with a search for the band edges over many further k-points): 64 s on 16 vCPUs (AMD EPYC).", "Together these used 34 vCPU-minutes."]}}